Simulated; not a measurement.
{"formula": "Sr6Y2Ga4O15", "space_group": "C2", "property": "point defect", "of": {"defect": "Y on Sr's site", "site": ["Sr", "2b", 0, 0.9406, 0.5]}, "method": {"name": "HSE06 supercell at one k-point, with the atoms held where r²SCAN left them after a search in PBEsol, and corrected for its size", "program": "VASP 6.6.1, with our DFT code for the band gap and the permittivities, and pydefect 0.10.1 for the correction"}, "notes": ["This Y has its usual valence at a charge of +1, so at −1 the last electrons may be trapped on the host's atoms beside it. Only the nearest neighbours are listed, so longer bonds may be left out.", "The remaining notes are on the crystal's structure and ground state.", "The gap in r²SCAN is typically 20 to 30% too narrow, by our tests."], "caution": "Some of these results are doubtful; see the notes after them.", "values": {"host_band_gap_eV": 5.23, "stable_charges": null, "transition_levels": [{"charges": "+1/-1", "above_valence_band_eV": null, "below_conduction_band_eV": null}]}, "structure": {"cell": {"a": 17.705, "b": 5.808, "c": 7.825, "beta": 90.61}, "sites": [["Sr", "2a", 0, 0, 0], ["Sr", "2b", 0, 0.9406, 0.5], ["Sr", "4c", 0.1581, 0.5839, 0.97], ["Sr", "4c", 0.1764, 0.562, 0.503], ["Y", "4c", 0.1569, 0.0553, 0.2458], ["Ga", "4c", 0.0124, 0.51, 0.2348], ["Ga", "4c", 0.1898, 0.0695, 0.7585], ["O", "2a", 0, 0.5402, 0], ["O", "4c", 0.0404, 0.2116, 0.2696], ["O", "4c", 0.0738, 0.6372, 0.6862], ["O", "4c", 0.0919, 0.718, 0.2659], ["O", "4c", 0.1356, 0.0378, 0.9558], ["O", "4c", 0.1631, 0.0563, 0.5302], ["O", "4c", 0.2331, 0.3515, 0.2222], ["O", "4c", 0.2378, 0.3517, 0.7705]], "relaxed_in": "r²SCAN", "starting_structure": "a guess, made by putting other elements into another crystal's structure, and relaxing or resizing it with learned potentials"}, "ground_state": {"method": "r²SCAN", "program": "our DFT code", "energy_above_hull_meV_per_atom": 0, "magnetic_order": "none"}, "notes_on_the_results": {"notes": ["Charges from +1 to −1 were calculated, in a supercell of 81 atoms whose images lie 9.7 Å apart. There, at one mean-value k-point, away from Γ, VASP relaxed 14 defect structures with PBEsol, and then, with r²SCAN, the best at each charge that the defect held. A relaxation stops, often at its first step in the second functional, once it is predicted to gain under 4 meV more in the first or 8 meV in the second, and that gain is counted. One that runs out of steps may have up to 50 meV left. The size correction (after Kumagai and Oba) uses a static permittivity of 14 to 26 by axis. Of three sites it is on the one that is lowest at a charge of +1, by 0.19 and 0.33 eV in PBEsol. Its other charges were started only there, and on another site its levels may differ. Of the four sites that Sr has, only three were calculated.", "VASP then ran HSE06 on four of the defect's structures and on the perfect cell, with the atoms held. Those are the states that were stable in r²SCAN or might become so, and the hybrid hasn't tested any other charge. The valence-band top is the perfect cell's highest level, moved by r²SCAN's step from its k-point to the true top, and the gap of 5.2 eV is HSE06's by our DFT code.", "The study in r²SCAN has these doubts. At a charge of −1, but for the move of the conduction-band bottom to HSE06's, electrons are bound hardly more deeply than in the perfect crystal, if at all, and may lie on the host. So that charge isn't counted. Whether a charge more negative than +1 is stable isn't known, since that turns on an energy that this method can't give. The hybrid ran only on its structures, so a level beside a charge of −1 isn't settled here either.", "As the Fermi level rises through the gap, the defect's charge seems to go from +1 to −1. (+1/−1) isn't settled, and came out 4.52 eV above the valence-band top and 0.71 eV below the conduction-band bottom. It takes more than one electron at once (negative U), and there the charge 0 lies 0.69 eV higher.", "Counting from the valence-band top, the study from r²SCAN's energies, in the same gap, has (+1/−1) at 4.42 eV. Not all of that study's levels are settled.", "At a charge of +1, it has 6 O at 2.23 to 2.78 Å, where Sr had 8 O at 2.50 to 2.97 Å (of which 2 O are now 3.01 to 3.25 Å away). At a charge of −1, it has 7 O at 2.24 to 2.91 Å, where Sr had 8 O at 2.50 to 2.97 Å (of which 1 O is now 3.64 Å away), and one O atom has moved 1.5 Å off its site.", "At a charge of −1 at least one starting structure didn't settle, or rearranged the whole cell, and is left out.", "HSE06 often makes so wide a gap too narrow, by a few tenths of an eV or, in the widest, by over 2 eV, so levels may lie further from one edge or both than is given, and one just inside the true gap may be missed."], "on_the_method": {"known_error": "This sort of defect wasn't checked systematically, but donors' levels deeper than 0.1 eV were 0.3 eV from measured ones on average, and anion vacancies' 0.5 eV."}}, "run_times": {"this_property": ["Our DFT code, r²SCAN single point (27 atoms, 24 k-points): 29 s on 4 vCPUs (AMD EPYC).", "Our DFT code, HSE06 single point with band energies (27 atoms, 15 k-points, bands at 2 k-points): 1.8 min on 16 vCPUs (AMD EPYC).", "Our DFT code, r²SCAN single point with band energies (27 atoms, 50 k-points, bands at 4 k-points): 13 s on 16 vCPUs (AMD EPYC).", "Our DFT code, r²SCAN DFPT Γ-point phonons, permittivity and Born charges with their ground state (27 atoms, 24 k-points, further k-points of its own for the field's response): 2.1 min on 16 vCPUs (AMD EPYC).", "pydefect, finite-size charge corrections, 22 runs: 2 to 5 s each on 4 vCPUs, summing to 61 s.", "Its runs, timed or not, include those on the perfect crystal, and the semilocal search for the defect's structures."]}}